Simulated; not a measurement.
{"formula": "Ca3InP3", "space_group": "Pnma", "property": "point defect", "of": {"defect": "Li on Ca's site", "site": ["Ca", "4c", 0.2698, 0.25, 0.2896]}, "method": {"name": "r²SCAN supercell at one k-point, searched from several starting structures in PBEsol, corrected for its size, and set against HSE06's band edges", "program": "VASP 6.6.1, with our DFT code for the band edges and the permittivity, and pydefect 0.10.1 for the correction", "known_error": "Twenty-four acceptors' levels were 0.26 eV from measured ones on average, and mostly too deep, and localised holes were up to 0.8 eV too deep; formation energies were 0.5 eV off for Schottky and Frenkel pairs, nearly all in halides, and a like calculation of neutral oxygen vacancies was 0.8 eV off."}, "notes": ["Charges from +1 to −1 were calculated, in a supercell of 84 atoms whose images lie 12.1 Å apart. There, at one mean-value k-point, away from Γ, VASP relaxed twelve defect structures with PBEsol, and then, with r²SCAN, the best at each charge that the defect held. A relaxation stops, often at its first step in the second functional, once it is predicted to gain under 4 meV more in the first or 8 meV in the second, and that gain is counted. One that runs out of steps may have up to 50 meV left. The size correction (after Kumagai and Oba) uses a static permittivity of 16 to 22 by axis. Of three sites it is on the one that is lowest at a charge of −1, by 0.22 and 0.27 eV in PBEsol. Its other charges were started only there, and on another site its levels may differ.", "Only the nearest neighbours are listed, so longer bonds may be left out.", "The remaining notes are on the crystal's structure and ground state.", "The gap in r²SCAN is typically 20 to 30% too narrow, by our tests."], "caution": "Some of these results are doubtful; see the notes after them.", "values": {"host_band_gap_eV": 1.68, "stable_charges": [0, -1], "further_charges_may_be_stable": true, "transition_levels": [{"charges": "0/-1", "above_valence_band_eV": 0.14, "below_conduction_band_eV": 1.54}], "formation_energy_with_fermi_level_at_valence_band_top_eV": {"0": 1.17, "-1": 1.3}, "formation_energy_with_fermi_level_in_mid_gap_eV": 0.46, "growth_for_these_energies": {"favours_the_defect": "most", "chemical_potentials_from_elements_at_0_K_eV": {"Li": -1.03, "Ca": -2.02}, "in_equilibrium_with": ["solid Ca₃In₂P₄ (structure by analogy)", "solid CaP from the Materials Project", "solid LiCaP from the Materials Project"]}, "unpaired_electrons": {"0": 1, "-1": 0}}, "structure": {"cell": {"a": 12.064, "b": 4.145, "c": 13.512}, "sites": [["Ca", "4c", 0.0665, 0.25, 0.1016], ["Ca", "4c", 0.2698, 0.25, 0.2896], ["Ca", "4c", 0.3471, 0.25, 0.0053], ["In", "4c", 0.0508, 0.25, 0.7], ["P", "4c", 0.0511, 0.25, 0.367], ["P", "4c", 0.1028, 0.25, 0.8865], ["P", "4c", 0.2526, 0.25, 0.6287]], "relaxed_in": "r²SCAN", "starting_structure": "a calculated one from the Materials Project"}, "ground_state": {"method": "r²SCAN", "program": "our DFT code", "energy_above_hull_meV_per_atom": 0, "magnetic_order": "none"}, "notes_on_the_results": {"notes": ["Aligned by the mean electrostatic potential, HSE06's valence-band top lies 0.25 eV below r²SCAN's, and its conduction-band bottom 0.11 eV above r²SCAN's, whose gap is 1.31 eV with the supercell's settings. Unless it is said below, a deep level stays put while those edges move, so its depth changes by that edge's shift.", "At the level (0/−1) the hole is localised on and around one P (one with 5 Ca, 1 In and 1 Li neighbours). Its energy is taken from the orbital that it empties, in the distorted cell with that orbital filled, since r²SCAN would spread it out, and moves with the valence-band top from r²SCAN to HSE06. In our tests holes that spread this far over their neighbours came out 0.2 to 0.3 eV too deep in a cell of the usual size. So this acceptor may really be shallow. It isn't known whether the defect can turn positive, since no starting structure put a second hole into the first one's distortion.", "At a charge of −1, it has 3 P at 2.61 to 2.77 Å and 2 In at 3.17 to 3.20 Å, where Ca had 5 P at 2.84 to 3.02 Å and 2 In at 3.23 Å (of which 2 P are now 3.26 to 3.31 Å away). At a charge of 0 the defect has the localised hole. 29% of its orbital is on one P, with 32% in all on two more P nearby. The first P's bond to In, of 2.57 Å, lengthens by 0.03 Å, its bond to Li, of 2.77 Å, lengthens by 0.23 Å, and its 5 bonds to Ca, of 2.90 to 3.18 Å, lengthen by between 0.03 and 0.08 Å.", "These further numbers aren't settled. The distortion that traps the hole costs 0.28 eV, so that its light would peak at 1.26 eV.", "With the Fermi level less than 0.37 eV below the conduction-band bottom its energy is below zero, so it would form until it had pushed the Fermi level back."]}, "run_times": {"this_property": ["Our DFT code, r²SCAN single point (28 atoms, 20 k-points): 23 s on 4 vCPUs (Intel Xeon 6975P-C).", "Our DFT code, HSE06 single point with band energies (28 atoms, 12 k-points, bands at 1 k-point): 2.0 min on 32 vCPUs (Intel Xeon).", "Our DFT code, r²SCAN single point with band energies (28 atoms, 32 k-points, bands at 4 k-points): 13 s on 16 vCPUs (Intel Xeon).", "Our DFT code, r²SCAN DFPT Γ-point phonons, permittivity and Born charges with their ground state (28 atoms, 40 k-points, 176-point k-mesh for the density and further k-points of its own for the field's response): 7.5 min on 16 vCPUs (AMD EPYC).", "pydefect, finite-size charge corrections, 17 runs: 2 to 4 s each on 4 vCPUs (AMD EPYC), summing to 43 s.", "Its runs, timed or not, include those on the perfect crystal, and any on an element, but not those behind its hull of competing phases."]}}